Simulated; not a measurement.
{"formula": "Na2TiWO6", "space_group": "P4mm", "property": "electric field gradients and quadrupole couplings", "method": {"name": "r²SCAN", "program": "dft", "known_error": "In our tests on 74 crystals, 83 quadrupole couplings of various elements lay typically 10% from the measured ones, and within 25% four times in five, though small ones can be far off."}, "notes": ["The gradients are for atoms at rest. Vzz is the tensor's principal value of largest size. A coupling is the size of eQVzz/h, for the isotope's tabulated quadrupole moment Q (Stone, IAEA, INDC(NDS)-0833, 2021). A site's number counts its element's sites in the structure's order.", "Spin–orbit coupling is left out, which can move the gradients at and beside W. In our tests it moved some heavy elements' by next to nothing, and Bi's in Bi₂Se₃ by over half.", "We haven't compared a gradient at W with measurement, so the known error doesn't cover it.", "The remaining notes are on the crystal's structure and ground state.", "The gap in r²SCAN is typically 20 to 30% too narrow, by our tests."], "structure": {"cell": {"a": 5.42, "c": 3.96}, "sites": [["Na", "2c", 0.5, 0, 0], ["Ti", "1a", 0, 0, 0.5217], ["W", "1b", 0.5, 0.5, 0.5221], ["O", "1a", 0, 0, 0.0795], ["O", "1b", 0.5, 0.5, 0.066], ["O", "4d", 0.2555, 0.2555, 0.5758]], "relaxed_in": "r²SCAN", "starting_structure": "a calculated one from the Alexandria database"}, "values": {"sites": {"Na": {"Vzz_1e21_V_per_m2": -0.35, "asymmetry": 0.22, "Vzz_axis": "at right angles to c (towards a neighbouring O)", "isotope": "23Na", "quadrupole_coupling_size_MHz": 0.875, "highest_NQR_line_MHz": 0.441}, "Ti": {"Vzz_1e21_V_per_m2": -2.27, "asymmetry": 0.0, "isotope": "49Ti", "quadrupole_coupling_size_MHz": 13.5, "highest_NQR_line_MHz": 2.9}, "W": {"Vzz_1e21_V_per_m2": 34.8, "asymmetry": 0.0}, "O1": {"Vzz_1e21_V_per_m2": -0.26, "asymmetry": 0.0, "isotope": "17O", "quadrupole_coupling_size_MHz": 0.158, "highest_NQR_line_MHz": 0.047}, "O2": {"Vzz_1e21_V_per_m2": 3.66, "asymmetry": 0.0, "isotope": "17O", "quadrupole_coupling_size_MHz": 2.27, "highest_NQR_line_MHz": 0.68}, "O3": {"Vzz_1e21_V_per_m2": 3.19, "asymmetry": 0.18, "isotope": "17O", "quadrupole_coupling_size_MHz": 1.97, "highest_NQR_line_MHz": 0.588}}}, "ground_state": {"method": "r²SCAN", "program": "dft", "energy_above_hull_meV_per_atom": 38, "magnetic_order": "none"}, "run_times": {"this_property": ["r²SCAN single point with electric field gradients (10 atoms, 300 k-points): 17 s on 4 vCPUs (Intel Xeon)."]}}